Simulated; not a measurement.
{"formula": "ZrVRu2", "space_group": "Fm-3m", "property": "Mössbauer parameters", "of": {"nucleus": "99Ru"}, "method": {"name": "r²SCAN", "program": "dft", "known_error": "In our tests its isomer shifts missed 11 measured ones by 0.06 mm/s on average, of a range of 1.9."}, "notes": ["The parameters are for atoms at rest. Velocities are for the γ ray of 89.4 keV. The coupling is eQVzz, for the excited level's tabulated quadrupole moment Q of +231 mb (Stone, IAEA, INDC(NDS)-0833, 2021).", "The hyperfine field rests on the calculated magnetic order, leaves out its orbital and dipolar parts, which can be as large, and isn't given as a value. In our tests on two oxides, with parallel spins, it was 0.9 and 2.9 times the measured one.", "The isomer shift is against Ru metal, from the density at the nucleus by a straight line that is fitted to the measured shifts of 11 sites. Four of those are complex ions, which we calculated in salts of our own choice. We haven't compared this nucleus's calculated couplings with measured ones.", "The gradients are those of the magnetic state, whose order, uneven filling of the orbitals or slight distortion can give a site a gradient or an asymmetry that the structure's symmetry forbids.", "The remaining notes are on the crystal's structure and ground state.", "r²SCAN can give a metal moments that are too large, or that the real one lacks, and can choose the wrong order."], "caution": "The crystal's structure or ground state is in some doubt; see the notes after the results.", "structure": {"cell": {"a": 6.273}, "sites": [["Zr", "4a", 0, 0, 0], ["V", "4b", 0.5, 0.5, 0.5], ["Ru", "8c", 0.25, 0.25, 0.25]], "relaxed_in": "r²SCAN", "starting_structure": "a calculated one from the Alexandria database"}, "values": {"sites": {"Ru": {"isomer_shift_mm_per_s": -0.04, "quadrupole_coupling_mm_per_s": -0.17, "Vzz_1e21_V_per_m2": -2.22, "asymmetry": 0.14, "Vzz_axis": "along ⟨100⟩", "contact_hyperfine_field_T": null}}}, "ground_state": {"method": "r²SCAN", "program": "dft", "energy_above_hull_meV_per_atom": 111, "magnetic_order": "antiferromagnetic"}, "notes_on_the_results": {"notes": ["At Ru the calculation gives a contact hyperfine field of zero.", "By Löwdin's projections, Ru's d orbitals hold 7.43 electrons, and dxy + dx²−y² − (dxz + dyz)/2 − dz² is −0.02, with z along the axis of Vzz. These counts move charge from anions to cations, so they compare only between sites with like neighbours, and to about 0.03 electron. A positive imbalance makes Vzz more positive, but uneven p orbitals, which aren't counted, often outweigh it.", "The structure's symmetry would allow no gradient at Ru, but the magnetic order, or a distortion too slight to be shown, breaks that symmetry.", "The remaining notes are on the crystal's structure and ground state.", "In its magnetic order, a distortion strains the crystal by up to 0.9%, which is averaged out in the structure that is given."]}, "run_times": {"this_property": ["r²SCAN single point with electric field gradients, 2 runs (16 atoms, spin-polarised): 26 s (392 k-points) and 45 s (800 k-points) on 16 vCPUs (Intel Xeon).", "r²SCAN single point (16 atoms, 864 k-points, spin-polarised): 42 s on 16 vCPUs (Intel Xeon).", "Together these used 30 vCPU-minutes."]}}